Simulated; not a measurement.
{"fragment": "RuOF4", "formula": "RuOF4", "covered_by": "CO*, 8 in the cell, or 7.9 a nm²", "face": "Ru(0001)", "about": "Part of a network of reactions for the thermal atomic layer deposition of Ru on itself. The slab was cut from the crystal at rev-vdW-DF2's lattice (a = 2.711, c = 4.276 Å), and is 6.4 Å thick, with its lowest 50% of atoms held. In rev-vdW-DF2's tests of this slab with Cl, CO and an adatom, a finer k-mesh than the energies' moved an energy of adsorption by up to 0.01 eV (0.5%), a wider cell (where the site was the same) by 0.01 eV (0.6%), and more held layers by 0.07 eV (3.3%), where the percentages are of those energies' mean size.", "method": "Plane-wave PAW DFT in our DFT code. rev-vdW-DF2 made the structures and vibrations, from starts that learned potentials proposed, and r²SCAN+rVV10, optB88-vdW and RPBE are single points on those structures. optB88-vdW is close kin to rev-vdW-DF2, so their agreement shows little. RPBE has no dispersion, so it binds large fragments too weakly, to the slab and to each other. A star marks what is adsorbed. Energies are electronic, with no zero-point energy unless they say so. PET-MAD ran with D3 dispersion. The slab is Ru64, with its lowest 32 atoms held, in a cell of 1.02 nm² by 22.5 Å, with a dipole correction. Its k-mesh is 2×2 shifted for structures and 3×3 shifted for energies, which are extrapolated from a Gaussian smearing of 0.2 eV. Each energy had a search for lower electronic states. rev-vdW-DF2's also tested for a magnet, and the other methods have spin only where it found one. In a bond or a structure the slab's atoms are marked (s) and the layer's (l), and z is from the slab's highest atom under the layer alone. Atoms count as bonded within 1.22 times the sum of their covalent radii plus 0.1 Å, and hollows of different stacking aren't told apart. Wavenumbers are with the slab held still, so by the reduced mass the stretch of a bond to one of its atoms is too low, by up to about half where that atom is much the lighter. The layer is held still too, so the stretch of a heavy atom's bond to one of its light atoms can be several times too low. The layer's copies are spectators, and whatever the equation names is added to them. Every structure has that same count, which stay whole on the slab but are arranged anew, and its energy is taken against the layer alone, as its own search arranged it, which needn't be the lowest way. What is added can squeeze the spectators into the rest of a small cell, which can cost more than on a wide face at this coverage. Only a metal atom that is added, bare or in a complex, may bond to spectators, and not if one of its ligands is their like. Any other bond to one counts as another species, and so as another step. Whether such a layer would form, or last at a process's temperature, isn't tested here.", "the_layer_alone_in_rev-vdW-DF2": {"copies_by_their_bonds": {"C to 1 Ru": 8}}, "known_errors": ["Against 9 binding energies of H, O and small molecules on Ru, Rh and Ir, derived from measurements, the mean absolute error was 0.33 eV (29% of the mean size) in rev-vdW-DF2, 0.49 (43%) in r²SCAN+rVV10, 0.33 (29%) in optB88-vdW and 0.29 (25%) in RPBE. In rev-vdW-DF2, all of them were too strong. RPBE's error is mostly that of NH₃ and two alkanes, which it binds too weakly or not at all. In rev-vdW-DF2, 7 differences between them of over 0.2 eV (0.61 on average) were 25% off, and 100% had the right sign. So rev-vdW-DF2 missed our pass mark (0.2 eV and 25%, with differences under 50% off and 85% right in sign). Trends between faces are barely tested. No measured case had a halogen, a precursor or a large ligand, or was on Mo or a compound.", "In all 26 whole reactions that were checked against tabulated enthalpies (of metal halides, carbonyls and RuO₄), all four methods put the way from the gaseous precursor to the film too far uphill, by a mean 1.6 to 1.9 eV a molecule (47% to 57% of the mean size). Their spread doesn't show this error, and how it's shared among the steps is unknown.", "That check is of clean faces. Among spectators only two values were checked, water's binding among O on Ru and CO's barrier to burning among O on Rh (with 0.44 of a layer, against the measured 0.5), and the mean absolute error was 0.18 eV (20% of the mean size) in rev-vdW-DF2, 0.33 (37%) in r²SCAN+rVV10, 0.18 (21%) in optB88-vdW and 0.27 (30%) in RPBE. These are too few for a pass.", "A lower arrangement may exist. A fragment that is no step's reactant has seldom had such a start.", "Of 161 random states and tops on covered faces, a search twice as long from another seed found one lower by over 0.1 eV for 29 (18%), by 1.12 eV at most, and only a higher one for 25. It found one for 1 of the 2 that had none.", "In 14 random cases with no spin in the narrower cells, VASP's r²SCAN+rVV10 gave the saddles' heights over their two ends within 0.008 eV of this program's on average (1.0% of their mean size), and 0.04 eV at worst."], "search": "The learned potential PET-MAD relaxed 56 starts, and then 32 changes to the lowest. The starts brought the free molecule down onto the layer or into a hole in it, or took its poses from the clean face, so a lower form may lie behind a barrier. Another learned potential relaxed the lowest again. DFT relaxed 5 of the proposed structures.", "reaction": "RuOF4(g) → RuOF4*", "its_energy_eV": {"covered": {"rev-vdW-DF2": -3.9, "r²SCAN+rVV10": -4.68, "optB88-vdW": -3.87, "RPBE": -1.09, "range": "3.59 eV, 106% of their mean size (0.81 eV without RPBE)", "signs": "agree"}, "clean": {"rev-vdW-DF2": -4.61, "r²SCAN+rVV10": -5.4, "optB88-vdW": -4.69, "RPBE": -2.98}}, "rise_from_the_clean_face_eV": {"rev-vdW-DF2": 0.71, "r²SCAN+rVV10": 0.73, "optB88-vdW": 0.82, "RPBE": 1.9, "range": "1.19 eV, 114% of their mean size (0.11 eV without RPBE)", "signs": "agree"}, "entrance": "PET-MAD pressed the molecule through the layer onto the slab and lifted it off in several ways, and DFT relaxed only the highest point of the lowest one or two, with the height of its centre held and springs that keep its bonds from stretching far, which can raise it. A point whose layer then moved by over 0.8 Å is passed over, so the easiest way in may be lower. It lay 5.1 Å from the slab, and at -0.16 eV against the free molecule in rev-vdW-DF2. So no clear barrier over the gas was seen, but the potential may hide one further in. The layer moved by up to 0.3 Å in that relaxation, so a point further in may lie higher.", "in_rev-vdW-DF2": {"bonded": "Ru to 3 Ru; F to 1 Ru (×3); O to 3 Ru", "bonded_on_the_clean_face": "Ru to 3 Ru; F to 1 Ru (×3); O to 2 Ru", "bonds_to_the_slab_Å": {"Ru1–Ru(s)": [2.45, 2.65, 2.78], "F2–Ru(s)": [2.15], "F3–Ru(s)": [2.13], "F5–Ru(s)": [2.12], "O6–Ru(s)": [2.0, 2.11, 2.38]}, "own_bonds_Å": {"Ru1–F2": 2.0, "Ru1–F3": 2.08, "Ru1–F4": 1.88, "Ru1–F5": 1.99, "Ru1–O6": 2.11}, "bader_charge_e": -1.69, "bader_charges_e": {"Ru1": 1.43, "F2": -0.58, "F3": -0.61, "F4": -0.51, "F5": -0.58, "O6": -0.85}, "work_function_eV": {"the_layer_alone": 6.34, "with_it": 7.04}, "wavenumbers_cm-1": "78 97 157 166 183 199 227 268 279 294 316 345 357 386 473 497 501 608", "to_the_nearest_spectators_Å": ["F2–C(l) 2.67", "F3–C(l) 2.67", "F2–C(l) 2.73"], "structure_Å": "Ru1 0.00 0.00 1.92; F2 0.71 1.87 2.09; F3 -1.75 1.12 1.93; F4 -0.34 -0.21 3.76; F5 1.79 -0.86 2.05; O6 -0.70 -1.91 1.37; Ru(s) -0.98 -0.72 -0.20; Ru(s) 1.82 -0.67 -0.06; Ru(s) 0.46 1.73 -0.03; Ru(s) -2.23 1.61 -0.09; Ru(s) -2.25 -3.01 -0.06; Ru(s) 0.46 -3.03 0.01; C(l) 3.35 1.50 1.85; C(l) -3.60 -0.81 1.85; C(l) -1.06 3.93 1.87"}, "run_times": ["a search for a fragment's layers with the learned potential PET-MAD (104 atoms): 2,716 s on 16 vCPUs (AMD EPYC).", "anneals by molecular dynamics, and relaxations with a learned potential, and not DFT (80 atoms): 136 s on one shared H100.", "relaxations with a learned potential, and not DFT, 2 runs (80 to 86 atoms): 2 s each on one shared H100.", "rev-vdW-DF2 relaxation of a slab in our DFT code, 10 runs (80 to 86 atoms): 74 to 204 s each on 16 vCPUs (AMD EPYC, Intel Xeon).", "rev-vdW-DF2 single point on a slab in our DFT code, with a search for lower electronic states, 7 runs (80 to 86 atoms): 24 to 1,416 s each on 16 vCPUs (AMD EPYC, Intel Xeon).", "a search for a fragment's poses with the learned potential PET-MAD (70 atoms): 624 s on 16 vCPUs (AMD EPYC).", "a search for a fragment's poses among spectators with the learned potential PET-MAD (86 atoms): 661 s on 16 vCPUs (AMD EPYC).", "r²SCAN+rVV10 single point on a slab in our DFT code, with a search for lower electronic states, 4 runs (80 to 86 atoms): 116 to 1,412 s each on 16 vCPUs (AMD EPYC, Intel Xeon).", "optB88-vdW single point on a slab in our DFT code, with a search for lower electronic states, 4 runs (80 to 86 atoms): 41 to 202 s each on 16 vCPUs (AMD EPYC, Intel Xeon).", "RPBE single point on a slab in our DFT code, with a search for lower electronic states, 4 runs (80 to 86 atoms): 36 to 68 s each on 16 vCPUs (AMD EPYC, Intel Xeon).", "rev-vdW-DF2 force constants of an adsorbate by finite differences in our DFT code (86 atoms): 591 s on 16 vCPUs (AMD EPYC).", "rev-vdW-DF2 relaxation with a molecule's height held in our DFT code, with the learned potential PET-MAD choosing the steps, 2 runs (86 atoms): 134 to 405 s each on 16 vCPUs (AMD EPYC, Intel Xeon)."]}